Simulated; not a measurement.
{"formula": "MgCdZn2Te4", "space_group": "I-42m", "property": "point defect", "of": {"defect": "Te vacancy"}, "method": {"name": "DD-RSH-CAM supercell at one k-point, with the atoms held where r²SCAN+rVV10 left them after a search in PBEsol, and corrected for its size", "program": "VASP 6.6.1, with our DFT code for the band gap and the permittivities, and pydefect 0.10.1 for the correction", "known_error": "Seven anion vacancies' levels were 0.2 eV from measured ones on average."}, "notes": ["Charges from +2 to −4 were calculated, in a supercell of 48 atoms whose images lie 11.7 Å apart. There, at one mean-value k-point, away from Γ, VASP relaxed 21 defect structures with PBEsol, and then, with r²SCAN+rVV10, the best at each charge that the defect held. A relaxation stops, often at its first step in the second functional, once it is predicted to gain under 4 meV more in the first or 8 meV in the second, and that gain is counted. One that runs out of steps may have up to 50 meV left. The size correction (after Kumagai and Oba) uses a static permittivity of 9.5 to 9.6 by axis.", "VASP then ran DD-RSH-CAM on six of the defect's structures and on the perfect cell, with the atoms held. Those are the states that were stable in r²SCAN or might become so, and the hybrid hasn't tested any other charge. The valence-band top is the perfect cell's highest level, moved by r²SCAN's step from its k-point to the true top, and the gap of 2.7 eV is DD-RSH-CAM's by our DFT code. These values leave out spin–orbit coupling, which narrows the ground state's gap by 0.27 eV. DD-RSH-CAM's share of exact exchange falls from 100% at short range to 14% at long range, which is the inverse of the crystal's electronic permittivity, and is half way between at 0.4 Å.", "Only the nearest neighbours are listed, so longer bonds may be left out.", "The remaining notes are on the crystal's structure and ground state.", "The gap in r²SCAN+rVV10 is typically 20 to 30% too narrow, by our tests.", "With spin–orbit coupling a gap in r²SCAN+rVV10 is usually too narrow, so it needn't be nearer the real one than the gap without."], "structure": {"cell": {"a": 6.249, "c": 12.684}, "sites": [["Mg", "2a", 0, 0, 0], ["Cd", "2b", 0, 0, 0.5], ["Zn", "4d", 0, 0.5, 0.25], ["Te", "8i", 0.2469, 0.2469, 0.134]], "relaxed_in": "r²SCAN+rVV10", "starting_structure": "a calculated one from the Alexandria database"}, "values": {"host_band_gap_eV": 2.73, "stable_charges": [2, 0, -2], "transition_levels": [{"charges": "+2/0", "above_valence_band_eV": 1.16, "below_conduction_band_eV": 1.58}, {"charges": "0/-2", "above_valence_band_eV": 2.22, "below_conduction_band_eV": 0.51}]}, "ground_state": {"method": "r²SCAN+rVV10", "program": "our DFT code", "energy_above_hull_meV_per_atom": 17, "magnetic_order": "none"}, "notes_on_the_results": {"notes": ["As the Fermi level rises through the gap, the defect's charge goes from +2 to 0, then −2. (+2/0) lies 1.16 eV above the valence-band top and 1.58 eV below the conduction-band bottom. It takes more than one electron at once (negative U), and there the charge +1 lies 0.27 eV higher. (0/−2) lies 2.22 eV above the valence-band top and 0.51 eV below the conduction-band bottom. It takes more than one electron at once (negative U), and there the charge −1 lies 0.23 eV higher.", "Counting from the valence-band top, the study from r²SCAN+rVV10's energies, in HSE06's gap of 2.2 eV, has (+2/0) at 0.86 eV; (0/−2) at 1.84 eV. That puts (+2/0) 1.38 eV and (0/−2) 0.40 eV below HSE06's conduction-band bottom.", "At a charge of +2, its 2 nearest Zn (at first 2.65 Å away) move about 0.7 Å outwards, its nearest Mg (at first 2.77 Å away) moves about 0.6 Å outwards, and its nearest Cd (at first 2.81 Å away) moves about 0.65 Å outwards. At a charge of 0, one Cd atom nearby moves 1.1 Å towards the site, and then has 1 Mg at 2.85 Å and 3 Te at 3.10 to 3.13 Å. At a charge of −2, one Zn atom nearby moves 1.7 Å towards the site, and then has 1 Zn at 2.44 Å, 2 Te at 2.93 Å and 1 Cd at 3.14 Å."]}, "run_times": {"this_property": ["Our DFT code, r²SCAN DFPT permittivity and Born charges with their ground state (8 atoms, 75 k-points, 6×6×6 k-mesh for the density and further k-points of its own for the field's response): 36 s on 16 vCPUs (AMD EPYC).", "Our DFT code, RPA@r²SCAN dielectric matrix at one q-point with its ground state (8 atoms, 4 k-points, 1,033 empty bands, 150 eV screening cutoff): 27 s on 16 vCPUs (AMD EPYC).", "Our DFT code, DD-RSH-CAM single point (8 atoms, 75 k-points): 55 s on 16 vCPUs (AMD EPYC).", "Our DFT code, DD-RSH-CAM's screened stand-in single point with band energies (8 atoms, 75 k-points, bands at 3 k-points): 1.8 min on 16 vCPUs (AMD EPYC).", "Our DFT code, r²SCAN single point, 2 runs (8 atoms): 4 s (36 k-points) and 11 s (147 k-points) on 4 vCPUs.", "Our DFT code, r²SCAN single point with band energies, 2 runs (8 atoms, 36 k-points): 6 s (bands at 17 k-points) and 15 s (bands at 39 k-points) on 4 vCPUs (AMD EPYC).", "Our DFT code, HSE06 single point with band energies (8 atoms, 75 k-points, bands at 3 k-points): 95 s on 16 vCPUs (AMD EPYC).", "Our DFT code, r²SCAN single point with band energies (8 atoms, 75 k-points, bands at 4 k-points): 10 s on 4 vCPUs (AMD EPYC).", "Our DFT code, r²SCAN DFPT Γ-point phonons, permittivity and Born charges with their ground state (8 atoms, 75 k-points, 6×6×6 k-mesh for the density and further k-points of its own for the field's response): 44 s on 16 vCPUs (AMD EPYC).", "pydefect, finite-size charge corrections, 28 runs: 2 to 3 s each on 4 vCPUs (AMD EPYC), summing to 68 s.", "Its runs, timed or not, include those on the perfect crystal, and the semilocal search for the defect's structures."]}}